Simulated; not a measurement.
{"formula": "SrMgIn", "space_group": "P4/nmm", "property": "relaxed structure and formation energy", "method": {"name": "r²SCAN", "program": "dft", "known_error": "On alloys and other crystals with few anions or none in our tests, it missed measured formation enthalpies by 0.05 eV per atom and volumes by 1.5% on average. Its competing phases and elements may have used any of our builds. Put on one zero, their energies agreed within 0.13 meV per atom in nine of ten, but about one magnetic run in fifty ended in another state."}, "notes": ["A learned potential took the relaxation's first steps, and DFT finished it. No distortion of lower symmetry was looked for, except any that an order of spins or orbitals brings, so the crystal may be unstable against one.", "The hull is built from a list of measured and predicted phases of these elements, in the same method. Most of those were relaxed by a learned potential and then loosely by DFT, which in a few left the potential's cell as it was.", "The states at the Fermi level are averaged over about 0.1 eV.", "The formation energy is relative to fcc Sr (ferromagnetic in r²SCAN, unlike the real metal; the moments lower that metal by about 8 meV per Sr atom), hcp Mg and tetragonal In."], "caution": "Some of these results are doubtful; see the notes after them.", "values": {"formation_energy_eV_per_atom": -0.429, "energy_above_hull_meV_per_atom": 0, "cohesive_energy_eV_per_atom": 2.4, "band_gap_eV": 0.0, "states_at_fermi_level_per_eV_per_atom": 0.56, "unenhanced_sommerfeld_coefficient_mJ_per_K2_per_mol_of_atoms": 1.31, "density_g_per_cm3": 4.02, "volume_Å3_per_atom": 31.19, "magnetic_order": "none", "dimensions_of_bonding": 3, "is_polar": false, "nearest_neighbours_Å": {"Mg–In": 3.0, "Sr–In": 3.53}, "neighbours": {"Sr": "5 In (4 at 3.53 and 1 at 3.56 Å), 4 Mg at 3.62 Å and 4 Sr at 4.32 Å", "Mg": "4 In at 3.00 Å, 4 Mg at 3.41 Å and 4 Sr at 3.62 Å [distorted cuboctahedron]", "In": "4 Mg at 3.00 Å and 5 Sr (4 at 3.53 and 1 at 3.56 Å)"}, "lowest_mixture_of_other_formulas": [{"formula": "Sr3Mg2In3", "space_group": "Cmcm", "share_of_atoms": 0.485, "formation_energy_eV_per_atom": -0.431, "structure_is_from": "Alexandria"}, {"formula": "Sr3Mg4In4", "space_group": "Immm", "share_of_atoms": 0.333, "formation_energy_eV_per_atom": -0.394, "structure_is_from": "Alexandria"}, {"formula": "Sr2Mg3In", "space_group": "R-3m", "share_of_atoms": 0.182, "formation_energy_eV_per_atom": -0.254, "structure_is_from": "Alexandria"}], "energy_above_that_mixture_meV_per_atom": -43}, "structure": {"origin_choice": 2, "cell": {"a": 4.823, "c": 8.046}, "sites": [["Sr", "2c", 0.25, 0.25, 0.3355], ["Mg", "2a", 0.75, 0.25, 0], ["In", "2c", 0.25, 0.25, 0.7782]], "relaxed_in": "r²SCAN", "before_relaxation": {"source": "a calculated one from the Alexandria database", "space_group": "P4/nmm", "origin_choice": 2, "cell": {"a": 4.814, "c": 8.164}, "sites": [["Sr", "2c", 0.25, 0.25, 0.3365], ["Mg", "2a", 0.75, 0.25, 0], ["In", "2c", 0.25, 0.25, 0.7749]]}}, "notes_on_the_results": {"notes": ["Learned potentials relaxed some other structures of this formula and put them higher, and DFT didn't calculate them, so one may still be lower. The nearest is in space group Pnma, and is estimated to lie about 10 meV per atom higher.", "The relaxed crystal is itself among the listed phases, one built by analogy with a form of SrMgPt.", "No lower state came from starting with parallel or opposed spins."]}, "run_times": {"relaxation_and_ground_state": ["The learned potential PET-MAD, first guess at the structure, which DFT may not use (6 atoms): 10 s on 4 vCPUs (Intel Xeon).", "r²SCAN single point, 10 runs: from 6 s (6 atoms, 192 k-points, light settings) to 31 s (12 atoms, 128 k-points, spin-polarised, light settings) on 4 vCPUs (AMD EPYC), summing to 2.2 min.", "r²SCAN single point (12 atoms, 96 k-points, spin-polarised, light settings): 11 s on 16 vCPUs (AMD EPYC).", "r²SCAN relaxation (6 atoms, 192 k-points, 4 steps): 11 s on 4 vCPUs (AMD EPYC).", "r²SCAN relaxation (6 atoms, 486 k-points, 4 steps): 9 s on 16 vCPUs (AMD EPYC).", "r²SCAN single point with band energies (6 atoms, 256 k-points, bands at 126 k-points): 11 s on 4 vCPUs (AMD EPYC).", "Together these used 16 vCPU-minutes."]}}